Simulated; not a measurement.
{"formula": "CsTbP4O12", "space_group": "P2_1", "property": "band gap under pressure", "method": {"name": "r²SCAN, from cells of slightly less and more volume with the shape and atoms relaxed, at 0 K", "program": "our DFT code", "known_error": "In our tests of r²SCAN on nine mostly stiff crystals without moments, the gap's dE/d ln V was on average 1.0 eV from the measured one and its dE/dP 7 meV per GPa, though a soft crystal's error per GPa can be many times that; none of those tests used our PAW files with 4f in the core."}, "notes": ["With 4f held in the core, the band edges are those of the other electrons, and the real crystal may have a 4f level between them.", "The remaining notes are on the crystal's structure and ground state.", "Tb is calculated as trivalent, with its 4f electrons held in the core, so their moment and levels are left out. Its PAW file is pslibrary's, regenerated with an added f projector that was set by agreement with VASP.", "Tb's filled 4f level can really lie above the anions' bands, and narrow the gap greatly.", "The gap in r²SCAN is usually too narrow, unless a real 4f level lies inside it."], "caution": "Some of these results are doubtful; see the notes after them.", "values": {"gap_slope_with_pressure_meV_per_GPa": null, "gap_slope_with_log_volume_eV": null, "least_direct_gap_slope_with_log_volume_eV": -2.04, "hydrostatic_bulk_modulus_GPa": 57.2}, "structure": {"cell": {"a": 7.035, "b": 9.087, "c": 8.718, "beta": 100.08}, "sites": [["Cs", "2a", 0.1712, -0.0048, 0.1777], ["Tb", "2a", 0.3006, 0.1597, 0.6971], ["P", "2a", 0.1423, 0.5268, 0.5396], ["P", "2a", 0.1876, 0.5861, 0.2232], ["P", "2a", 0.4177, 0.3875, 0.0667], ["P", "2a", 0.4429, 0.7689, 0.6225], ["O", "2a", 0.0176, 0.1344, 0.8186], ["O", "2a", 0.0461, 0.1041, 0.4966], ["O", "2a", 0.156, 0.3893, 0.6322], ["O", "2a", 0.2187, 0.4916, 0.381], ["O", "2a", 0.2188, 0.4625, 0.0987], ["O", "2a", 0.2931, 0.6393, 0.6346], ["O", "2a", 0.3465, 0.6959, 0.2364], ["O", "2a", 0.3473, 0.9143, 0.5919], ["O", "2a", 0.3691, 0.3142, 0.9143], ["O", "2a", 0.4173, 0.2158, 0.4742], ["O", "2a", 0.4205, 0.9955, 0.905], ["O", "2a", 0.4484, 0.2623, 0.1981]], "relaxed_in": "r²SCAN", "starting_structure": "a measured one from the Crystallography Open Database"}, "ground_state": {"method": "r²SCAN", "program": "our DFT code", "energy_above_hull_meV_per_atom": 0, "band_gap_eV": 6.11, "magnetic_order_without_4f_moments": "none"}, "notes_on_the_results": {"notes": ["With 2% less and more volume (steps of 0.02 in ln V), and the shape and atoms relaxed, the pressure changes by +1.16 and −1.13 GPa, which is a bulk modulus of 57.2 GPa. Each 1% of volume changes a by 0.30%, b by 0.29% and c by 0.43%, and the angles too.", "The r²SCAN gap changes by +43 meV when squeezed and by −75 meV when stretched. Those make no single slope. The squeezed side alone gives a dE/d ln V of −2.13 eV and the stretched side −3.77, and neither counts as a result.", "The least direct gap changes by +39 meV when squeezed and by −43 meV when stretched, so its dE/d ln V is −2.04 eV and its dE/dP is 35.6 meV per GPa."]}, "run_times": {"this_property": ["Our DFT code, r²SCAN relaxation in a fixed cell, 7 runs (36 atoms, 72 k-points): from 54 s (4 steps) to 3.4 min (7 steps) on 16 vCPUs, summing to 12 min.", "Our DFT code, r²SCAN single point with band energies, 3 runs (36 atoms, 24 k-points): from 27 s (bands at 28 k-points) to 37 s (bands at 48 k-points) on 16 vCPUs, summing to 94 s.", "Together these used 3.7 vCPU-hours."]}}